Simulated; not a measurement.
{"formula": "ZrSe2", "space_group": "P-3m1", "property": "the optical frequencies, with the atoms that move in each", "method": {"name": "lattice dynamics at Γ, starting from the crystal as relaxed in HSE06+D3", "program": "our DFT code", "run_in": "HSE06+D3", "as_run": ["Our DFT code calculated the vibrations at Γ by perturbation theory in HSE06+D3, for the relaxed crystal."], "in_general": "The harmonic frequencies at the zone centre of the primitive cell are calculated in the ground state's own method and magnetic order, for a metal or an insulator. They leave out the longitudinal shift, anharmonicity and the rest of the zone, so they can't show that a crystal is stable. Against 15 or more crystals' measurements, r²SCAN's and HSE06's highest frequency was typically 2 or 3% off, more if soft. Our DFT code gives the force constants, or VASP the forces on displaced atoms, from which our own scripts take them. The scripts impose the crystal's symmetry and the acoustic sum rule, and find the modes."}, "notes": ["Our DFT code calculated the vibrations at Γ by perturbation theory in HSE06+D3, for the relaxed crystal."], "values": {"lowest_optical_vibration_at_Γ_in_cm⁻¹": 122, "highest_vibration_at_Γ_without_the_longitudinal_shift_in_cm⁻¹": 268}, "structure": {"cell": {"a": 3.722, "c": 5.94}, "sites": [["Zr", "1a", 0, 0, 0], ["Se", "2d", "1/3", "2/3", 0.2654]], "relaxed_in": "HSE06+D3", "starting_structure": "a calculated one from the Materials Project"}, "notes_on_the_results": {"notes": ["Optical vibrations at Γ in cm⁻¹, each with the element that has the largest share of its kinetic energy: 122 (×2, 63% Zr), 153 (×2, 100% Se), 208 (100% Se), 268 (63% Zr). In a polar crystal these are the transverse frequencies.", "Each element's frequency in cm⁻¹, if one of its atoms moved in every primitive cell, all in step, with the other atoms held, as a root mean square over sites and directions: Zr 147 and Se 146. That leaves out the forces between an atom and its own copies, the nearest 3.7 Å away, so an atom that moved alone could be far faster. The root mean square of all the frequencies at Γ, with the three acoustic ones as zero, is 146 cm⁻¹."]}, "run_times": {"this_calculation": ["Our DFT code, HSE06+D3 DFPT Γ-point phonons with their ground state (3 atoms, 450 k-points): 2.9 min on 32 vCPUs (Intel Xeon)."]}}